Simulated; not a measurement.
{"formula": "Cu6SnWSe8", "space_group": "F-43m", "property": "surface energy and band edges", "of": {"face": "(1 1 1)", "terminations": ["3 Cu, with Se at 0.67 Å beneath it as cut", "3 Se, with Se at 0.09 Å beneath it as cut"]}, "method": {"name": "r²SCAN on a slab", "program": "dft"}, "notes": ["The cut breaks 5.4 Cu–Se (2.43 Å) bonds per nm², for the two new faces together.", "The slab's two sides differ, so its energy and stress are their means, and any pair of numbers is in the order of the terminations.", "The slab is bare and stoichiometric. A learned potential (PET-OMat) chose its cut.", "The values leave out spin–orbit coupling.", "The remaining notes are on the crystal's structure and ground state.", "r²SCAN puts Cu's and Ag's filled d levels too high, so such a compound's gap is typically 0.6 to 1.1 eV too narrow, and can close."], "caution": "Some of these results are doubtful; see the notes after them.", "structure": {"cell": {"a": 11.293}, "sites": [["Cu", "24f", 0.2468, 0, 0], ["Sn", "4c", 0.25, 0.25, 0.25], ["W", "4a", 0, 0, 0], ["Se", "16e", 0.3816, 0.3816, 0.3816], ["Se", "16e", 0.8775, 0.8775, 0.8775]], "relaxed_in": "r²SCAN", "starting_structure": "a calculated one from the Open Quantum Materials Database", "slab": {"atoms": 48, "thickness_A": 19.6, "surface_cell": {"a": 7.99, "b": 7.99, "gamma": 120.0}}}, "values": {"mean_surface_energy_J_per_m2": null, "ionisation_energy_eV": null, "electron_affinity_eV": null}, "ground_state": {"method": "r²SCAN", "program": "dft", "energy_above_hull_meV_per_atom": 0, "magnetic_order": "none"}, "notes_on_the_results": {"notes": ["As cut, the slab seems to have an electric field inside, from a polar cut or from charge that passes between its sides, and it wasn't relaxed. Another termination of this face needn't have one. Such a field tilts a slab's levels, and makes its energy depend on its thickness. So its figures are unreliable, and none is given as a value.", "The remaining notes are on the crystal's structure and ground state.", "The ground state's band edges weren't searched for again with spin–orbit coupling, so its gap with that may be too wide."], "on_the_method": {"known_error": "None applies, since it gives no value."}}, "run_times": {"this_property": ["The learned potential PET-OMat, first guess at the structure, which DFT may not use (16 atoms): 11 s on 4 vCPUs (AMD EPYC).", "The learned potential PET-OMat, screening and relaxations of candidate slabs, 5 runs (at most 128 atoms): from 88 s (1 face) to 4.2 min (7 faces) on 16 vCPUs, summing to 12 min.", "r²SCAN relaxation in a fixed cell, 5 runs (cell with vacuum): from 34 s (48 atoms, 6 k-points, 6 steps) to 5.2 min (64 atoms, 15 k-points, 5 steps) on 16 vCPUs, summing to 17 min.", "r²SCAN single point, 21 runs: from 14 s (16 atoms, 104 k-points) to 14 min (96 atoms, 28 k-points, cell with vacuum) on 16 vCPUs, summing to 77 min.", "r²SCAN single point, 4 runs (16 atoms): from 52 s (96 k-points) to 4.5 min (490 k-points) on 4 vCPUs (Intel Xeon), summing to 9.2 min.", "r²SCAN single point with band energies (80 atoms, 12 k-points, bands at 14 k-points, cell with vacuum): 2.1 min on 16 vCPUs (AMD EPYC).", "r²SCAN single point with band energies (16 atoms, 4×4×4 k-mesh, bands at 1 k-point): 17 s on 4 vCPUs (Intel Xeon).", "HSE06 single point (16 atoms, 4×4×4 k-mesh): 47 s on 16 vCPUs (AMD EPYC).", "HSE06 single point, 2 runs (6 k-points, cell with vacuum): 7.3 min (48 atoms) and 20 min (64 atoms) on 16 vCPUs (Intel Xeon).", "Together these used 37 vCPU-hours.", "These runs were for 6 cuts of its faces together."]}}